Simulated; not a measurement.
{"material": "β-Al₀.₇₅Ga₁.₂₅O₃/β-Al₀.₅In₀.₅GaO₃ on β-Ga₂O₃(001)", "family": "junctions of β-Ga₂O₃'s alloys", "design": {"substrate": "beta-Ga2O3", "face": "001", "first": "beta-Al0.75Ga1.25O3", "second": "beta-Al0.5In0.5GaO3"}, "junction": "β-Al₀.₇₅Ga₁.₂₅O₃/β-Al₀.₅In₀.₅GaO₃ on β-Ga₂O₃(001)", "structure": "β-gallia", "substrate": "β-Ga₂O₃", "face": "(001)", "method": {"program": "dft", "version": "0.2.0 for most permittivities and relaxations of superlattices", "settings": "PAW at 520 eV. Each layer is relaxed in r²SCAN as a strained bulk crystal. Its band edges are those of a dielectric-dependent hybrid, which is PBE0 with its share of exact exchange set once to the inverse of the layer's electronic permittivity in r²SCAN. r²SCAN adds the shifts from a finer k-mesh and from spin–orbit coupling. The potentials at the atoms of an r²SCAN superlattice line up the two layers, whose middles are held while the interfaces relax, and the barriers are the mean of its two interfaces'."}, "check_against_measurements": {"summary": "The barrier for electrons was compared with 10 measured junctions of β-(Al,Ga)₂O₃ on β-Ga₂O₃ (Bhuiyan et al., 2020, 2021 and 2023; Wakabayashi et al., 2018), each a valence offset from photoemission plus measured gaps, with up to 52% Al, which was rounded to eighths. Its mean error was 0.07 eV in a value and 0.12 eV in a change between two junctions, but nine of the ten come from one laboratory and are uncertain by 0.15 to 0.2 eV, and four are on (100), which isn't offered here since its calculated value depends by up to 0.2 eV on where the alloy's cell is cut. The barrier for holes, on which the type of alignment rests, failed its check, and the face's effect, alloys with In or more Al, other substrates and the gaps are unchecked.", "properties": {"barrier for electrons": {"bar": "met", "least_change_taken_as_resolved": "0.2 eV"}}, "failed": {"barrier for holes": "an error in a change of 0.133 eV, against a bar of 0.06 and 0.125 for predicting no change"}}, "warnings": "An alloy is one small ordered cell, the interfaces are undoped, and the atoms don't vibrate. Whether a layer could be grown, or would relax its strain, separate or take another structure, is untested.", "definitions": "The barrier for electrons is the second layer's conduction edge less the first's, and that for holes is the first's valence edge less the second's. Of the four methods, the last is the result, and the only one that the check against measurements speaks of. The substrate only sets the lattice in the plane. Strain is positive under tension, against a lattice that in an alloy is interpolated linearly between calculated ones.", "barriers_from_the_first_layer_into_the_second_eV": {"r²SCAN": {"electrons": -0.579, "holes": -0.123}, "HSE06": {"electrons": -0.606, "holes": -0.15}, "dielectric-dependent hybrid": {"electrons": -0.661, "holes": -0.239}, "that hybrid with spin–orbit coupling": {"electrons": -0.661, "holes": -0.238}}, "calculated_alignment": "straddling (type I)", "layers": [{"material": "β-Al₀.₇₅Ga₁.₂₅O₃", "is_an_ordered_model_of_an_alloy": true, "strains_along_the_cell_vectors_in_the_plane_percent": [1.39, 1.6], "principal_strains_in_the_plane_percent": [1.39, 1.6], "strain_along_the_growth_percent": -0.91, "mean_bonds_A": {"Al–O": 1.951, "Ga–O": 2.001, "Ga–O in tetrahedra": 1.852}, "electronic_permittivity_r2scan": 3.47, "share_of_exact_exchange": 0.288, "orbitals_of_the_edges_r2scan": {"valence": {"O 2p": 0.985, "Ga 3d": 0.01}, "conduction": {"O 2s": 0.305, "O 2p": 0.051, "Al 3s": 0.136, "Ga 4s": 0.499, "Ga 4p": 0.007}}, "gap_eV": {"r²SCAN": 3.466, "HSE06": 4.593, "dielectric-dependent hybrid": 5.713, "that hybrid with spin–orbit coupling": 5.714}, "structure_before_relaxing_A": {"symbols": ["O", "O", "O", "O", "O", "O", "O", "O", "O", "O", "O", "O", "Al", "Al", "Al", "Ga", "Ga", "Ga", "Ga", "Ga"], "cell": [[12.254, 0.0, 0.0], [0.0, 3.039, 0.0], [-1.366191, 0.0, 5.520521]], "positions": [[1.871629, 0.0, 0.607257], [7.998629, 1.5195, 0.607257], [5.726873, 0.0, 1.418774], [11.853873, 1.5195, 1.418774], [9.537033, 0.0, 2.412468], [3.410033, 1.5195, 2.412468], [1.350777, 0.0, 3.108053], [7.477777, 1.5195, 3.108053], [5.160936, 0.0, 4.101747], [-0.966064, 1.5195, 4.101747], [9.01618, 0.0, 4.913264], [2.88918, 1.5195, 4.913264], [7.658656, 0.0, 1.733444], [1.531656, 1.5195, 1.733444], [3.229153, 0.0, 3.787077], [9.356153, 1.5195, 3.787077], [10.871071, 0.0, 1.131707], [4.744071, 1.5195, 1.131707], [0.016738, 0.0, 4.388814], [6.143738, 1.5195, 4.388814]]}, "structure_after_relaxing_A": {"symbols": ["O", "O", "O", "O", "O", "O", "O", "O", "O", "O", "O", "O", "Al", "Al", "Al", "Ga", "Ga", "Ga", "Ga", "Ga"], "cell": [[12.254, 0.0, 0.0], [0.0, 3.039, 0.0], [-1.423292, 0.0, 5.519195]], "positions": [[1.825313, -0.0, 0.659228], [7.900598, 1.5195, 0.622212], [5.755457, 0.0, 1.426624], [11.926111, 1.5195, 1.457805], [9.458773, -0.0, 2.363012], [3.350921, 1.5195, 2.402538], [1.378149, 0.0, 3.118482], [7.427922, 1.5195, 3.07997], [5.038963, -0.0, 4.065921], [-1.004961, 1.5195, 4.092087], [8.993868, 0.0, 4.934544], [2.890735, 1.5195, 4.872104], [7.610368, -0.0, 1.720552], [1.530767, 1.5195, 1.757327], [3.196679, 0.0, 3.770167], [9.319588, 1.5195, 3.781582], [10.911313, 0.0, 1.178466], [4.745164, 1.5195, 1.137482], [-0.000288, 0.0, 4.392898], [6.051638, 1.5195, 4.358943]]}}, {"material": "β-Al₀.₅In₀.₅GaO₃", "is_an_ordered_model_of_an_alloy": true, "strains_along_the_cell_vectors_in_the_plane_percent": [-2.02, -1.97], "principal_strains_in_the_plane_percent": [-2.02, -1.97], "strain_along_the_growth_percent": 1.73, "mean_bonds_A": {"In–O": 2.13, "Al–O": 1.955, "Ga–O in tetrahedra": 1.841}, "electronic_permittivity_r2scan": 3.63, "share_of_exact_exchange": 0.276, "orbitals_of_the_edges_r2scan": {"valence": {"O 2p": 0.984, "Ga 3d": 0.01}, "conduction": {"O 2s": 0.281, "O 2p": 0.089, "In 5s": 0.232, "In 5p": 0.013, "Al 3s": 0.072, "Ga 4s": 0.302, "Ga 4p": 0.009}}, "gap_eV": {"r²SCAN": 2.763, "HSE06": 3.837, "dielectric-dependent hybrid": 4.813, "that hybrid with spin–orbit coupling": 4.815}, "structure_before_relaxing_A": {"symbols": ["O", "O", "O", "O", "O", "O", "O", "O", "O", "O", "O", "O", "In", "Al", "In", "Al", "Ga", "Ga", "Ga", "Ga"], "cell": [[12.254, 0.0, 0.0], [0.0, 3.039, 0.0], [-1.325409, 0.0, 5.788433]], "positions": [[1.876115, 0.0, 0.636728], [8.003115, 1.5195, 0.636728], [5.737354, 0.0, 1.487627], [11.864354, 1.5195, 1.487627], [9.554854, 0.0, 2.529545], [3.427854, 1.5195, 2.529545], [1.373737, 0.0, 3.258888], [7.500737, 1.5195, 3.258888], [5.191237, 0.0, 4.300806], [-0.935763, 1.5195, 4.300806], [9.052476, 0.0, 5.151705], [2.925476, 1.5195, 5.151705], [7.671462, 0.0, 1.817568], [1.544462, 1.5195, 1.817568], [3.257129, 0.0, 3.970865], [9.384129, 1.5195, 3.970865], [10.879431, 0.0, 1.186629], [4.752431, 1.5195, 1.186629], [0.04916, 0.0, 4.601804], [6.17616, 1.5195, 4.601804]]}, "structure_after_relaxing_A": {"symbols": ["O", "O", "O", "O", "O", "O", "O", "O", "O", "O", "O", "O", "In", "Al", "In", "Al", "Ga", "Ga", "Ga", "Ga"], "cell": [[12.254, 0.0, 0.0], [0.0, 3.039, 0.0], [-1.319117, 0.0, 5.817896]], "positions": [[1.738834, -0.0, 0.640081], [8.173853, 1.5195, 0.595891], [5.606272, -0.0, 1.463696], [11.862342, 1.5195, 1.456907], [9.720097, 0.0, 2.680736], [3.267965, 1.5195, 2.35381], [1.214786, -0.0, 3.13716], [7.666918, 1.5195, 3.464086], [5.328612, 0.0, 4.3542], [-0.927459, 1.5195, 4.360989], [9.19605, 0.0, 5.177815], [2.76103, 1.5195, 5.222005], [7.685194, -0.0, 1.931999], [1.407566, 1.5195, 1.752576], [3.249689, 0.0, 3.885897], [9.527317, 1.5195, 4.06532], [10.880198, -0.0, 1.184404], [4.627253, 1.5195, 1.117411], [0.054685, 0.0, 4.633492], [6.307631, 1.5195, 4.700485]]}}], "superlattice": {"thicknesses_A": {"β-Al₀.₅In₀.₅GaO₃": 14.5, "β-Al₀.₇₅Ga₁.₂₅O₃": 13.8}, "atoms_held": [1, 4, 7, 10, 13, 16, 19, 21, 23, 25, 26, 28, 31, 34, 37, 39, 41, 44, 46, 48, 51, 53, 54, 56, 58, 60, 63, 66, 69, 72, 75, 78, 80, 82, 85, 88, 91, 93, 95, 98], "structure_before_relaxing_A": {"symbols": ["O", "O", "O", "O", "O", "O", "O", "O", "O", "O", "O", "O", "O", "O", "O", "O", "O", "O", "O", "O", "O", "O", "O", "O", "O", "O", "O", "O", "O", "O", "In", "In", "In", "Al", "Al", "Al", "In", "In", "Al", "Al", "Ga", "Ga", "Ga", "Ga", "Ga", "Ga", "Ga", "Ga", "Ga", "Ga", "O", "O", "O", "O", "O", "O", "O", "O", "O", "O", "O", "O", "O", "O", "O", "O", "O", "O", "O", "O", "O", "O", "O", "O", "O", "O", "O", "O", "O", "O", "Al", "Al", "Al", "Al", "Al", "Al", "Al", "Ga", "Ga", "Ga", "Ga", "Ga", "Ga", "Ga", "Ga", "Ga", "Ga", "Ga", "Ga", "Ga"], "cell": [[12.254, 0.0, 0.0], [0.0, 3.039, 0.0], [5.397978, 0.0, 28.342728]], "positions": [[1.738834, 0.0, 0.640081], [12.673717, 0.0, 6.457977], [11.3546, 0.0, 12.275873], [8.173853, 1.5195, 0.595891], [6.854736, 1.5195, 6.413787], [5.535619, 1.5195, 12.231683], [5.606272, 0.0, 1.463696], [4.287155, 0.0, 7.281592], [2.968038, 0.0, 13.099488], [11.862342, 1.5195, 1.456907], [10.543225, 1.5195, 7.274803], [9.224108, 1.5195, 13.092699], [9.720097, 0.0, 2.680736], [8.40098, 0.0, 8.498632], [7.081863, 0.0, 14.316528], [3.267965, 1.5195, 2.35381], [1.948848, 1.5195, 8.171706], [12.883731, 1.5195, 13.989602], [1.214786, 0.0, 3.13716], [12.149669, 0.0, 8.955056], [7.666918, 1.5195, 3.464086], [6.347801, 1.5195, 9.281982], [5.328612, 0.0, 4.3542], [4.009495, 0.0, 10.172096], [11.326541, 1.5195, 4.360989], [10.007424, 1.5195, 10.178885], [9.19605, 0.0, 5.177815], [7.876933, 0.0, 10.995711], [2.76103, 1.5195, 5.222005], [13.695913, 1.5195, 11.039901], [7.685194, 0.0, 1.931999], [6.366077, 0.0, 7.749895], [5.04696, 0.0, 13.567791], [1.407566, 1.5195, 1.752576], [12.342449, 1.5195, 7.570472], [11.023332, 1.5195, 13.388368], [3.249689, 0.0, 3.885897], [1.930572, 0.0, 9.703793], [9.527317, 1.5195, 4.06532], [8.2082, 1.5195, 9.883216], [10.880198, 0.0, 1.184404], [9.561081, 0.0, 7.0023], [8.241964, 0.0, 12.820196], [4.627253, 1.5195, 1.117411], [3.308136, 1.5195, 6.935307], [14.243019, 1.5195, 12.753203], [12.308685, 0.0, 4.633492], [10.989568, 0.0, 10.451388], [6.307631, 1.5195, 4.700485], [4.988514, 1.5195, 10.518381], [10.069875, 0.0, 17.963566], [8.646583, 0.0, 23.482761], [3.89116, 1.5195, 17.92655], [14.721868, 1.5195, 23.445745], [14.000019, 0.0, 18.730962], [12.576727, 0.0, 24.250157], [7.916673, 1.5195, 18.762143], [6.493381, 1.5195, 24.281338], [5.449335, 0.0, 19.66735], [16.280043, 0.0, 25.186545], [11.595483, 1.5195, 19.706876], [10.172191, 1.5195, 25.226071], [11.046003, 0.0, 14.903625], [9.622711, 0.0, 20.42282], [8.199419, 0.0, 25.942015], [4.841776, 1.5195, 14.865113], [15.672484, 1.5195, 20.384308], [14.249192, 1.5195, 25.903503], [14.706817, 0.0, 15.851064], [13.283525, 0.0, 21.370259], [11.860233, 0.0, 26.889454], [8.662893, 1.5195, 15.87723], [7.239601, 1.5195, 21.396425], [5.816309, 1.5195, 26.91562], [6.407722, 0.0, 16.719687], [4.98443, 0.0, 22.238882], [15.815138, 0.0, 27.758077], [12.558589, 1.5195, 16.657247], [11.135297, 1.5195, 22.176442], [9.712005, 1.5195, 27.695637], [15.85493, 0.0, 19.02489], [14.431638, 0.0, 24.544085], [9.775329, 1.5195, 19.061665], [8.352037, 1.5195, 24.58086], [12.864533, 0.0, 15.55531], [11.441241, 0.0, 21.074505], [10.017949, 0.0, 26.5937], [6.733442, 1.5195, 15.566725], [5.31015, 1.5195, 21.08592], [16.140858, 1.5195, 26.605115], [6.901875, 0.0, 18.482804], [5.478583, 0.0, 24.001999], [12.989726, 1.5195, 18.44182], [11.566434, 1.5195, 23.961015], [9.667566, 0.0, 16.178041], [8.244274, 0.0, 21.697236], [6.820982, 0.0, 27.216431], [3.465492, 1.5195, 16.144086], [14.2962, 1.5195, 21.663281], [12.872908, 1.5195, 27.182476]]}, "structure_after_relaxing_A": {"symbols": ["O", "O", "O", "O", "O", "O", "O", "O", "O", "O", "O", "O", "O", "O", "O", "O", "O", "O", "O", "O", "O", "O", "O", "O", "O", "O", "O", "O", "O", "O", "In", "In", "In", "Al", "Al", "Al", "In", "In", "Al", "Al", "Ga", "Ga", "Ga", "Ga", "Ga", "Ga", "Ga", "Ga", "Ga", "Ga", "O", "O", "O", "O", "O", "O", "O", "O", "O", "O", "O", "O", "O", "O", "O", "O", "O", "O", "O", "O", "O", "O", "O", "O", "O", "O", "O", "O", "O", "O", "Al", "Al", "Al", "Al", "Al", "Al", "Al", "Ga", "Ga", "Ga", "Ga", "Ga", "Ga", "Ga", "Ga", "Ga", "Ga", "Ga", "Ga", "Ga"], "cell": [[12.254, 0.0, 0.0], [0.0, 3.039, 0.0], [5.397978, 0.0, 28.342728]], "positions": [[1.790592, 0.0, 0.694202], [12.673717, 0.0, 6.457977], [11.40353, 0.0, 12.29967], [8.057671, 1.5195, 0.514743], [6.854736, 1.5195, 6.413787], [5.535631, 1.5195, 12.203732], [5.566829, 0.0, 1.518159], [4.287155, 0.0, 7.281592], [2.902282, 0.0, 12.978329], [11.900418, 1.5195, 1.471826], [10.543225, 1.5195, 7.274803], [9.279129, 1.5195, 13.130307], [9.69969, 0.0, 2.678609], [8.40098, 0.0, 8.498632], [7.022825, 0.0, 14.200664], [3.282787, 1.5195, 2.35686], [1.948848, 1.5195, 8.171706], [12.899984, 1.5195, 14.136061], [1.22754, 0.0, 3.155806], [12.149669, 0.0, 8.955056], [7.659258, 1.5195, 3.443892], [6.347801, 1.5195, 9.281982], [5.329517, 0.0, 4.386966], [4.009495, 0.0, 10.172096], [11.320597, 1.5195, 4.342476], [10.007424, 1.5195, 10.178885], [9.19605, 0.0, 5.177815], [7.89788, 0.0, 10.994626], [2.76103, 1.5195, 5.222005], [13.625649, 1.5195, 11.027954], [7.666748, 0.0, 1.880042], [6.366077, 0.0, 7.749895], [4.950028, 0.0, 13.496693], [1.439703, 1.5195, 1.808709], [12.342449, 1.5195, 7.570472], [11.100312, 1.5195, 13.424277], [3.277749, 0.0, 3.890944], [1.930572, 0.0, 9.703793], [9.505119, 1.5195, 4.068826], [8.2082, 1.5195, 9.883216], [10.908245, 0.0, 1.258214], [9.561081, 0.0, 7.0023], [8.284657, 0.0, 12.799442], [4.630314, 1.5195, 1.082217], [3.308136, 1.5195, 6.935307], [14.145551, 1.5195, 12.768464], [12.308685, 0.0, 4.633492], [11.006534, 0.0, 10.461405], [6.307631, 1.5195, 4.700485], [4.978956, 1.5195, 10.504098], [10.087304, 0.0, 17.96866], [8.646583, 0.0, 23.482761], [3.861481, 1.5195, 17.929636], [14.721868, 1.5195, 23.445745], [14.000019, 0.0, 18.730962], [12.575804, 0.0, 24.270846], [7.916673, 1.5195, 18.762143], [6.490113, 1.5195, 24.270924], [5.449335, 0.0, 19.66735], [16.285494, 0.0, 25.203604], [11.595483, 1.5195, 19.706876], [10.166152, 1.5195, 25.216713], [10.988713, 0.0, 14.824538], [9.622711, 0.0, 20.42282], [8.181736, 0.0, 25.933979], [4.821197, 1.5195, 15.014689], [15.672484, 1.5195, 20.384308], [14.257714, 1.5195, 25.896978], [14.645989, 0.0, 15.777189], [13.283525, 0.0, 21.370259], [11.829225, 0.0, 26.916377], [8.715039, 1.5195, 15.905364], [7.239601, 1.5195, 21.396425], [5.82457, 1.5195, 26.916507], [6.453151, 0.0, 16.724645], [4.98443, 0.0, 22.238882], [15.837624, 0.0, 27.808214], [12.524752, 1.5195, 16.627465], [11.135297, 1.5195, 22.176442], [9.668174, 1.5195, 27.651526], [15.85493, 0.0, 19.02489], [14.450877, 0.0, 24.547443], [9.775329, 1.5195, 19.061665], [8.334284, 1.5195, 24.575662], [12.783943, 0.0, 15.488633], [11.441241, 0.0, 21.074505], [9.994772, 0.0, 26.556246], [6.823078, 1.5195, 15.585622], [5.31015, 1.5195, 21.08592], [16.145941, 1.5195, 26.653409], [6.909349, 0.0, 18.487042], [5.478583, 0.0, 24.001999], [12.975021, 1.5195, 18.421983], [11.566434, 1.5195, 23.961015], [9.695408, 0.0, 16.173567], [8.244274, 0.0, 21.697236], [6.815675, 0.0, 27.24342], [3.369051, 1.5195, 16.176669], [14.2962, 1.5195, 21.663281], [12.865083, 1.5195, 27.135458]]}}, "run_times": ["r²SCAN relaxation of a strained layer in the DFT code, 2 runs (20 atoms): 42 to 44 s each on 16 vCPUs (AMD EPYC, Intel Xeon).", "r²SCAN bands and permittivity of a strained layer in the DFT code, 2 runs (20 atoms): 68 to 69 s each on 16 vCPUs (AMD EPYC).", "r²SCAN, HSE06, dielectric-dependent hybrid and spin–orbit levels of a strained layer in the DFT code, 2 runs (20 atoms): 65 s each on 16 vCPUs (AMD EPYC).", "r²SCAN relaxation of the superlattice (100 atoms): 117 s on 16 vCPUs (AMD EPYC)."]}